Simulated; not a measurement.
{"formula": "BaCaZnP2", "space_group": "Cmc2_1", "property": "point defect", "of": {"defect": "Ba vacancy"}, "method": {"name": "r²SCAN+rVV10 supercell at one k-point, searched from several starting structures in PBEsol, corrected for its size, and set against HSE06's band edges", "program": "VASP 6.6.1, with our DFT code for the band edges and the permittivity, and pydefect 0.10.1 for the correction"}, "notes": ["Charges from +2 to −2 were calculated, in a supercell of 50 atoms whose images lie 10.9 Å apart. There, at one mean-value k-point, away from Γ, VASP relaxed 24 defect structures with PBEsol, and then, with r²SCAN+rVV10, the best at each charge that the defect held. A relaxation stops, often at its first step in the second functional, once it is predicted to gain under 4 meV more in the first or 8 meV in the second, and that gain is counted. One that runs out of steps may have up to 50 meV left. The size correction (after Kumagai and Oba) uses a static permittivity of 15.6 to 18.4 by axis.", "Only the nearest neighbours are listed, so longer bonds may be left out."], "caution": "Some of these results are doubtful; see the notes after them.", "values": {"host_band_gap_eV": 1.19, "stable_charges": [2, -1, -2], "further_charges_may_be_stable": true, "transition_levels": [{"charges": "+2/-1", "above_valence_band_eV": 0.11, "below_conduction_band_eV": 1.08}, {"charges": "-1/-2", "above_valence_band_eV": 0.11, "below_conduction_band_eV": 1.08, "kind": "shallow acceptor"}], "formation_energy_with_fermi_level_at_valence_band_top_eV": {"+2": 2.35, "+1": 3.0, "-1": 2.67, "-2": 2.78}, "formation_energy_with_fermi_level_in_mid_gap_eV": 1.59, "growth_for_these_energies": {"favours_the_defect": "most", "chemical_potentials_from_elements_at_0_K_eV": {"Ba": -2.23}, "in_equilibrium_with": ["solid Ca₂ZnP₂ (structure by analogy)", "solid BaP₂ from the Materials Project", "solid BaZn₂P₂ (structure by analogy)"]}, "opposite_growth": {"chemical_potentials_from_elements_at_0_K_eV": {"Ba": -0.86}, "in_equilibrium_with": ["solid Ba₃P₂ from the Materials Project", "solid BaZn₁₃ from the Materials Project", "solid BaCa₂P₂ (structure by analogy)"], "adds_to_formation_energy_eV": 1.37}}, "structure": {"cell": {"a": 4.205, "b": 16.826, "c": 6.932}, "sites": [["Ba", "4a", 0, 0.2021, 0], ["Ca", "4a", 0, 0.0251, 0.2988], ["Zn", "4a", 0, 0.4114, 0.1404], ["P", "4a", 0, 0.1563, 0.5543], ["P", "4a", 0, 0.446, 0.5078]], "relaxed_in": "r²SCAN+rVV10", "starting_structure": "a calculated one from the Open Quantum Materials Database"}, "ground_state": {"method": "r²SCAN+rVV10", "program": "our DFT code", "energy_above_hull_meV_per_atom": 0, "magnetic_order": "none"}, "notes_on_the_results": {"notes": ["Aligned by the mean electrostatic potential, HSE06's valence-band top lies 0.23 eV below r²SCAN+rVV10's, and its conduction-band bottom 0.15 eV above r²SCAN+rVV10's, whose gap is 0.82 eV with the supercell's settings. Unless it is said below, a deep level stays put while those edges move, so its depth changes by that edge's shift.", "The level (+2/−1) takes more than one electron at once (negative U), and there the charge +1 lies 0.55 eV higher and 0 lies 0.08 eV higher by a hydrogen-like estimate. The level (−1/−2) is shallow: no deeper state of its hole was found by a search that began in PBEsol, and a hydrogen-like model with a calculated band mass of 0.6 free-electron masses binds it by roughly 0.11 eV.", "At a charge of −2, its 5 nearest P (at first 3.18 to 3.26 Å away) move about 0.05 Å outwards, its nearest Ca (at first 3.63 Å away) moves about 0.3 Å inwards, and its 3 nearest Zn (at first 3.65 to 3.78 Å away) move about 0.05 Å inwards. At a charge of +2, one P atom nearby moves 2.8 Å, into the empty site, and then has 2 P at 2.27 Å.", "At a charge of 0 it or the atoms near it can rearrange, but the best such structure that was found misses being stable by 0.14 eV where it comes nearest: one P atom nearby moves 1.5 Å towards the site, and then has 1 P at 2.27 Å and 1 Zn at 2.38 Å.", "At a charge of 0 or above, the vacancy's holes can bond the anions around it in many ways. So further starting structures brought those anions together, or moved one towards the empty site. The most promising new structures, if any, were also relaxed in r²SCAN+rVV10, and count where it finds them clearly lower. A still lower one isn't ruled out. That near the valence-band top, and at so high a charge, (+2/−1) may not lie in the gap at all, given the error of the correction for the cell's size.", "The remaining notes are on the crystal's structure and ground state.", "At its size, the gap in r²SCAN+rVV10 is typically 20 to 40% too narrow, by our tests, and can be under half the real one."], "on_the_method": {"known_error": "This sort of defect wasn't checked systematically, but donors' levels deeper than 0.1 eV were 0.4 eV from measured ones on average, and anion vacancies' 0.6 eV; formation energies were 0.5 eV off for Schottky and Frenkel pairs, nearly all in halides, and a like calculation of neutral oxygen vacancies was 0.8 eV off."}}, "run_times": {"this_property": ["Our DFT code, r²SCAN single point, 2 runs (10 atoms): 11 s (48 k-points) and 21 s (162 k-points) on 4 vCPUs (AMD EPYC).", "Our DFT code, r²SCAN single point with band energies (10 atoms, 135 k-points, bands at 99 k-points): 15 s on 16 vCPUs (AMD EPYC).", "Our DFT code, r²SCAN single point with band energies (10 atoms, 135 k-points, bands at 8 k-points): 18 s on 4 vCPUs (AMD EPYC).", "Our DFT code, HSE06 single point (10 atoms, 80 k-points): 99 s on 16 vCPUs (AMD EPYC).", "Our DFT code, r²SCAN single point with band energies (10 atoms, 135 k-points, bands at 4 k-points): 17 s on 4 vCPUs (AMD EPYC).", "Our DFT code, r²SCAN DFPT Γ-point phonons, permittivity and Born charges with their ground state (10 atoms, 135 k-points, further k-points of its own for the field's response): 72 s on 16 vCPUs (AMD EPYC).", "pydefect, finite-size charge corrections, 18 runs: 2 to 4 s each on 4 vCPUs, summing to 42 s.", "Its runs, timed or not, include those on the perfect crystal, and any on an element, but not those behind its hull of competing phases."]}}